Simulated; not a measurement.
{"formula": "Sc2Ni5AlB2", "space_group": "P4/mbm", "property": "Bader charges", "method": {"name": "r²SCAN, with Bader's analysis of the density", "program": "our DFT code", "known_error": "In our tests on over 100 crystals, our DFT code's and VASP's mean charges of an element differed by 0.01 e in the median, and by about 0.3 e at most, in perchlorates, where our DFT code's match a calculation with all the electrons."}, "notes": ["Sites are numbered by element in the order of the structure's list, and are given only where an element's atoms differ by 0.05 e or more.", "A Bader charge is not an oxidation state: in a salt it's usually smaller, and in an alloy it also counts how the atoms share the space.", "Our own script averages the atoms' charges, and gives any maximum of the density on a bond between two like atoms of a non-metal or metalloid to those atoms.", "Electrons between the atoms, as in an electride, count as an atom's unless the density has a maximum there."], "values": {"mean_charges_e": {"Sc": 1.59, "Ni": -0.73, "Al": 1.48, "B": -0.51}, "charges_of_unlike_sites_e": {"Ni1": -0.36, "Ni2": -0.82}, "mean_basin_volumes_Å3": {"Sc": 9.7, "Ni": 14.1, "Al": 8.2, "B": 8.6}}, "structure": {"cell": {"a": 8.722, "c": 3.029}, "sites": [["Sc", "4g", 0.1784, 0.6784, 0], ["Ni", "2c", 0, 0.5, 0.5], ["Ni", "8j", 0.0675, 0.2254, 0.5], ["Al", "2a", 0, 0, 0], ["B", "4g", 0.3825, 0.8825, 0]], "relaxed_in": "r²SCAN", "starting_structure": "a calculated one from the Alexandria database"}, "ground_state": {"method": "r²SCAN", "program": "our DFT code", "energy_above_hull_meV_per_atom": 52, "magnetic_order": "none"}, "run_times": {"this_property": ["Our DFT code, r²SCAN single point with Bader charges (20 atoms, 352 k-points): 2.4 min on 4 vCPUs (Intel Xeon)."]}}